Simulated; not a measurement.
{"material": "amorphous Si₇₀Y₂₄Al₆ oxynitride with 50% N", "nominal_atomic_percent": {"Al": 2.42, "N": 29.84, "O": 29.84, "Si": 28.23, "Y": 9.68}, "how_its_cells_were_made": "The learned potential PET-MAD-S 1.6 cooled 6 melts of about 102 atoms (starting temperature 3800 to 4100 K) at 83 to 90 K/ps, with its pressure corrected to DFT's, to 45% of their starting temperature, and then to 300 K in a few ps. VASP, in r²SCAN+rVV10 without spin, then relaxed each glass's atoms and volume at 0 K. Springs kept the hot anions from pairing. So fast a quench leaves more disorder than a real glass has, and the composition may really crystallise or unmix.", "cell": "Number 5 of 6. One cell's values scatter about the glass's.", "atoms_in_the_cell": {"Al": 3, "N": 31, "O": 31, "Si": 29, "Y": 10}, "structure": {"method": "A learned potential's quench, last relaxed in r²SCAN+rVV10 by our DFT code.", "cubic_cell_side_angstrom": 11.003, "positions_angstrom": {"Al": [[2.18, 9.61, 6.85], [3.48, 1.12, 8.65], [10.61, 8.66, 7.19]], "N": [[4.47, 6.9, 9.34], [0.37, 2.9, 2.56], [4.69, 8.61, 3.1], [10.12, 3.57, 7.3], [3.94, 4.5, 2.27], [7.66, 9.22, 1.94], [6.7, 5.52, 2.07], [2.62, 9.77, 1.55], [5.09, 7.89, 5.73], [0.21, 2.1, 5.3], [10.34, 0.23, 9.57], [8.16, 2.8, 5.67], [5.35, 10.64, 1.12], [2.24, 3.71, 0.69], [1.19, 5.68, 2.68], [1.99, 8.19, 10.15], [7.79, 10.15, 10.46], [2.91, 9.68, 5.19], [1.3, 0.32, 3.56], [5.48, 5.47, 4.42], [1.03, 0.93, 0.86], [7.98, 3.71, 0.17], [7.73, 8.32, 5.22], [6.19, 9.65, 7.68], [3.42, 1.43, 1.97], [9.7, 4.93, 1.6], [1.43, 8.01, 7.27], [0.33, 10.11, 6.03], [10.29, 4.59, 4.43], [8.16, 3.39, 3.05], [8.19, 5.26, 5.8]], "O": [[7.01, 0.97, 3.9], [7.48, 3.97, 8.2], [10.74, 2.95, 10.87], [8.1, 6.88, 9.83], [7.21, 7.24, 7.35], [2.13, 5.8, 8.79], [0.76, 8.6, 3.86], [8.68, 0.14, 5.7], [2.69, 10.63, 8.12], [4.63, 8.35, 0.36], [10.73, 7.33, 8.93], [4.34, 4.18, 9.1], [1.26, 4.66, 6.28], [2.1, 2.18, 8.52], [4.88, 2.46, 0.35], [10.19, 5.2, 9.96], [2.84, 6.54, 0.84], [3.46, 0.54, 10.34], [7.49, 1.09, 1.43], [10.36, 9.6, 1.57], [6.23, 1.0, 6.3], [9.95, 7.3, 6.24], [5.72, 2.96, 2.75], [9.24, 9.42, 8.02], [3.12, 6.93, 4.74], [9.34, 7.62, 2.97], [7.91, 0.72, 8.31], [9.77, 0.78, 3.19], [5.29, 1.23, 8.62], [9.97, 7.52, 0.43], [4.06, 5.58, 6.89]], "Si": [[2.1, 0.31, 2.07], [8.84, 10.55, 9.17], [6.37, 0.31, 7.76], [2.49, 5.17, 1.69], [10.88, 4.55, 2.81], [3.88, 5.58, 8.51], [3.71, 3.03, 1.46], [4.51, 6.25, 5.5], [9.65, 6.76, 10.02], [8.34, 6.93, 6.12], [0.96, 2.61, 0.98], [6.49, 8.51, 6.46], [5.5, 4.67, 2.98], [1.42, 7.34, 8.8], [9.6, 4.14, 0.08], [3.49, 7.46, 10.59], [7.54, 1.25, 5.4], [0.04, 3.68, 5.8], [1.35, 9.99, 4.59], [7.1, 2.08, 2.75], [7.99, 4.52, 1.71], [8.59, 4.07, 4.57], [4.36, 0.89, 0.63], [0.11, 1.58, 3.71], [4.28, 9.34, 1.67], [8.45, 3.93, 6.98], [3.93, 8.49, 4.6], [7.04, 10.47, 0.95], [9.16, 8.45, 1.6]], "Y": [[9.75, 0.63, 0.81], [6.67, 7.45, 3.34], [1.48, 10.51, 10.09], [1.03, 7.96, 1.71], [6.21, 3.25, 9.65], [0.93, 6.53, 5.12], [10.24, 0.97, 7.01], [0.95, 3.89, 8.66], [6.45, 8.14, 9.46], [9.39, 9.69, 4.17]]}}, "density": {"method": "The volume that VASP's r²SCAN+rVV10 gave after the learned potential's quench.", "known_error": "It was 4% from the measured density (root mean square) in 45 oxide glasses and dense films.", "g_per_cm3": 3.38}, "thermal_conductivity": {"method": "Calculated by the harmonic theory of Allen and Feldman, in r²SCAN+rVV10 without spin, by our plane-wave PAW DFT code. That relaxed the cell's atoms again at its volume, to 0.003 eV/Å, and found its force constants by perturbation theory, at 500 eV and Γ. They were interpolated to 4×4×4 wavevectors, with the long-ranged forces of the Born charges. A mode's diffusivity sums its couplings to the others by the heat flux, and we gave that sum's delta function a Gaussian's standard deviation of 1.5 meV, which is four spacings of the lower half of the modes. The modes have Bose–Einstein statistics, and the structure is frozen at every temperature. Anharmonicity, the long free paths of sound waves, any electrons' heat and a film's interfaces are left out.", "known_error": "It usually reads low, and it failed its check on films. For about 55 bulk oxide glasses at room temperature, it gave a median 0.8 of the measured value, and 0.65 to 1.1 for eight in ten. About a quarter of those were measured as diffusivities, which we multiplied by our own heat capacities. For 19 oxide and nitride films the median was 0.8 too, but that range was 0.5 to 1.6, and it predicted the changes between one laboratory's films no better than assuming none. In–Zn and In–Ga–Zn oxides read 0.45 to 0.75, and no oxide of Hf or Zr could be checked. Other temperatures are nearly unchecked, and the cold values can be much lower still, as Si₃N₄'s was at 100 K.", "at_300_k_w_per_m_k": 0.908, "along_x_y_and_z_at_300_k_w_per_m_k": [0.91, 0.93, 0.882], "by_temperature_w_per_m_k": {"100 K": 0.416, "150 K": 0.6, "200 K": 0.734, "250 K": 0.833, "300 K": 0.908, "400 K": 1.01, "500 K": 1.07, "600 K": 1.11}}, "dielectric_response": {"method": "Perturbation theory in r²SCAN+rVV10 by our DFT code, on a shifted 2×2×2 mesh, with the ions' part from the harmonic modes at Γ. One soft mode can dominate that part in a cell.", "known_error": "These weren't themselves checked against measurements. In 356 oxide cells both constants were a median 2% above those of a method in VASP, whose static constant erred by about 25% against measured oxides. That one was 1.6 to 1.8 times too high for five of nine films with much La or Zr, and only 0.4 to 0.6 of the four highest measured constants, those of Nb₂O₅, SrTa₂O₆, LaLuO₃ and a bismuth borate.", "electronic_dielectric_constant": 3.5, "static_dielectric_constant": 10.6, "mean_born_charges_e": {"Al": 2.74, "N": -2.36, "O": -2.03, "Si": 3.14, "Y": 3.67}}, "run_times": ["r²SCAN+rVV10 relaxation, perturbation theory with a field and Allen–Feldman sums in our DFT code (104 atoms): 485 s on 16 vCPUs (AMD EPYC)."]}